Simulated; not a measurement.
{"step": "AlH3(N(CH3)3)* → AlH2(N(CH3)3)* + H*", "face": "NiAl(110)", "about": "Part of a network of reactions for the thermal atomic layer deposition of NiAl on itself. The slab was cut from the crystal at rev-vdW-DF2's lattice (a = 2.881 Å), and is 6.2 Å thick, with its lowest 50% of atoms held and Al and Ni outermost. In rev-vdW-DF2 it had the lowest surface energy of 8 endings of 5 low-index faces that aren't polar, each in its smallest cell, at chemical potentials midway between those of the film's equilibria with its two neighbouring solids. In rev-vdW-DF2's tests of this slab with Cl, CO and an adatom, a finer k-mesh than the energies' moved an energy of adsorption by up to 0.02 eV (1.2%), a wider cell (where the site was the same) by 0.01 eV (1.1%), and more held layers by 0.04 eV (2.9%), where the percentages are of those energies' mean size.", "method": "Plane-wave PAW DFT in our DFT code. rev-vdW-DF2 made the structures and vibrations, from starts that learned potentials proposed, and r²SCAN+rVV10, optB88-vdW and RPBE are single points on those structures. optB88-vdW is close kin to rev-vdW-DF2, so their agreement shows little, and RPBE has no dispersion, so it binds large fragments too weakly. A star marks what is adsorbed. Each fragment is alone in its cell on a clean face, where a film that grows is crowded and rough. Energies are electronic, with no zero-point energy unless they say so. The slab is Al32Ni32, with its lowest 32 atoms held, in a cell of 0.94 nm² by 25 Å, with a dipole correction. Its k-mesh is 2×2 shifted for structures and 3×3 for energies, which are extrapolated from a Gaussian smearing of 0.2 eV. Each energy had a search for lower electronic states. rev-vdW-DF2's also tested for a magnet, and the other methods have spin only where it found one. Wavenumbers are with the slab held still, so by the reduced mass the stretch of a bond to one of its atoms is too low, by up to about half where that atom is much the lighter. Reactants and products are each at their lowest found, and apart, from runs that aren't among those timed here. For a metal complex that any cycle doses, a whole silane, H2, O2, O3 and N2O, that is only among the forms in which it lands from the gas. Free molecules and solids were relaxed in rev-vdW-DF2 too, in cells and meshes of their own, and each method has one cutoff for them and the slab. Atoms count as bonded within 1.22 times the sum of their covalent radii plus 0.1 Å, and hollows of different stacking aren't told apart.", "search": "The learned potential PET-MAD began 18 scans and 40 guesses with the bonds half made, and refined the lowest, which it also tried at 24 other places. Another learned potential climbed from 32 copies of the lowest tops. DFT tried 3 of the lowest paths, and a lower one may exist. Moves between sites and conformers are taken to be faster than the step. One calculator jumped between all these structures, which is the likely cause of any warning on its trajectory's energy.", "known_errors": ["Against 15 barriers of small molecules on Ru, Rh, Ir and NiAl, derived from measurements (three are those of functionals that match molecular beams, one of them RPBE), the mean absolute error was 0.41 eV (46% of the mean size) in rev-vdW-DF2, 0.50 (55%) in r²SCAN+rVV10, 0.35 (39%) in optB88-vdW and 0.16 (18%) in RPBE. On average rev-vdW-DF2 put the 7 from the gas 0.56 eV (77%) too low, the 5 splittings on the surface 0.29 eV (31%) too low and the 3 recombinations 0.28 eV (22%) too high. In rev-vdW-DF2, 29 differences between them of over 0.2 eV (0.87 on average) were 58% off, and 86% had the right sign. So rev-vdW-DF2 missed our pass mark (0.2 eV and 25%, with differences under 50% off and 85% right in sign). RPBE met it. Trends between faces are barely tested. No measured case had a halogen, a precursor or a large ligand, or was on Mo or a silicide.", "In all 26 whole reactions that were checked against tabulated enthalpies (of metal halides, carbonyls and RuO₄), all four methods put the way from the gaseous precursor to the film too far uphill, by a mean 1.6 to 1.9 eV a molecule (47% to 57% of the mean size). Their spread doesn't show this error, and how it's shared among the steps is unknown.", "A random 162 steps were searched again on PET-MAD alone, about three times as hard and from another seed. In rev-vdW-DF2 its top was over 0.1 eV lower (about 14% of a typical barrier) in 24, and that much higher in 11. Only 10 of the lower ones were converged saddles that lead to the products, and those were at most 0.5 eV lower.", "As a test of the program alone, VASP made r²SCAN+rVV10 single points on the same structures for 1099 steps of smaller fragments without spin. Its barriers differed from our DFT code's by a mean 0.004 eV (0.6% of their mean size), and by at most 0.03."], "outcome": "The top is a saddle that was converged on DFT's forces, with a negative curvature along its mode. DFT relaxations from its two sides gave the structures before and after it. Those could stop at 0.05 eV/Å, so either may be a shelf and no true minimum.", "top_above_the_reactants_eV": {"rev-vdW-DF2": 0.1, "r²SCAN+rVV10": 0.09, "optB88-vdW": 0.12, "RPBE": 0.1, "range": "0.03 eV, 29% of their mean size (0.03 eV without RPBE)"}, "top_above_the_free_molecule_eV": {"rev-vdW-DF2": -1.85, "r²SCAN+rVV10": -2.26, "optB88-vdW": -1.71, "RPBE": -0.95, "range": "1.31 eV, 77% of their mean size (0.55 eV without RPBE)", "signs": "agree"}, "reaction_energy_eV": {"rev-vdW-DF2": -0.12, "r²SCAN+rVV10": -0.17, "optB88-vdW": -0.08, "RPBE": -0.11, "range": "0.09 eV, 75% of their mean size (0.09 eV without RPBE)", "signs": "agree"}, "rates": {"about": "By transition-state theory, at kT/h over the highest in free energy of the top and the two sides, with no tunnelling, diffusion or count of equivalent paths. Where two fragments meet, a constant is per site, and is to be multiplied by both coverages. The adsorbate's atoms vibrate harmonically on a rigid slab, with imaginary modes and those under 50 cm⁻¹ raised to that, which understates the entropy of what is loosely bound.", "°C": [200, 300, 400], "forward": {"rev-vdW-DF2_zero_point_change_to_the_top_eV": -0.05, "rev-vdW-DF2_prefactor_over_the_top_at_300_°C_per_s": "9.0e+12", "log10_rate_constant_per_s": {"rev-vdW-DF2": [12.4, 12.6, 12.7], "r²SCAN+rVV10": [12.5, 12.7, 12.7], "optB88-vdW": [12.2, 12.4, 12.5], "RPBE": [12.4, 12.5, 12.6], "range": [0.3, 0.3, 0.2], "range_without_RPBE": [0.3, 0.3, 0.2]}}, "backward": {"rev-vdW-DF2_zero_point_change_to_the_top_eV": -0.03, "rev-vdW-DF2_prefactor_over_the_top_at_300_°C_per_s": "1.1e+13", "log10_rate_constant_per_s": {"rev-vdW-DF2": [11.0, 11.4, 11.7], "r²SCAN+rVV10": [10.6, 11.0, 11.4], "optB88-vdW": [11.2, 11.5, 11.8], "RPBE": [11.0, 11.4, 11.7], "range": [0.6, 0.5, 0.4], "range_without_RPBE": [0.6, 0.5, 0.4]}}, "from_the_gas": {"about": "Of an ideal gas that is trapped at every collision, and then either leaves or takes this step, on 15 sites a nm².", "collisions_per_site_and_s_at_10_Pa": [8600.0, 7800.0, 7200.0], "log10_chance_per_collision": {"rev-vdW-DF2": [0.0, 0.0, 0.0], "r²SCAN+rVV10": [0.0, 0.0, 0.0], "optB88-vdW": [0.0, 0.0, 0.0], "RPBE": [0.0, 0.0, 0.0], "range": [0.0, 0.0, 0.0], "range_without_RPBE": [0.0, 0.0, 0.0]}}}, "in_rev-vdW-DF2": {"apart": {"AlH3(N(CH3)3)*": "Al to 2 Al and 2 Ni; H to 1 Ni (×2)", "AlH2(N(CH3)3)*": "Al to 2 Al and 2 Ni; H to 1 Ni", "H*": "H to 1 Al and 2 Ni"}, "along_the_path": {"before": {"eV_against_the_top_on_the_structures_mesh": -0.09, "parting_Al1–H16_Å": 1.85, "bonded": "Al to 2 Al and 2 Ni; H to 1 Ni (×2)"}, "top": {"eV_against_the_top_on_the_structures_mesh": 0.0, "parting_Al1–H16_Å": 2.33, "bonded": "Al to 2 Al and 2 Ni; H to 1 Ni (×2)"}, "after": {"eV_against_the_top_on_the_structures_mesh": -0.13, "parting_Al1–H16_Å": 2.98, "bonded": "Al to 2 Al and 2 Ni; H to 1 Al and 2 Ni; H to 1 Ni"}}, "at_the_top": {"bonds_to_the_slab_Å": {"Al1–Ni(s)": [2.4, 2.42], "Al1–Al(s)": [2.87, 3.02], "H16–Ni(s)": [1.54], "H17–Ni(s)": [1.58]}, "own_bonds_Å": {"Al1–N6": 2.09, "C2–N6": 1.49, "N6–C7": 1.49, "N6–C11": 1.49, "Al1–H15": 1.61, "Al1–H17": 1.83}, "bader_charge_e": 0.37, "bader_charges_e": {"Al1": 2.02, "C2": 0.27, "N6": -1.12, "C7": 0.28, "C11": 0.28}, "work_function_eV": {"clean": 4.89, "with_it": 3.17}, "d_band_centre_of_the_bonded_atoms_when_clean_eV": -1.53, "largest_move_of_a_slab_atom_Å": 0.29, "wavenumbers_cm-1": "309i 40 49 58 117 143 170 238 247 266 292 312 342 371 379 411 417 495 546 681 801 970 978 979 1030 1081 1082 1211 1217 1227 1385 1388 1421 1424 1428 1436 1450 1452 1462 1500 1631 1770 2911 2921 2929 2988 3004 3012 3023 3033 3049", "structure_Å": "Al1 0.00 0.00 1.96; C2 2.15 -1.75 3.29; H3 2.87 -1.48 2.51; H4 1.58 -2.63 2.95; H5 2.70 -2.00 4.21; N6 1.22 -0.62 3.55; C7 2.01 0.58 3.95; H8 2.56 0.37 4.88; H9 2.72 0.83 3.16; H10 1.33 1.43 4.11; C11 0.30 -1.00 4.65; H12 -0.38 -0.17 4.87; H13 -0.29 -1.87 4.34; H14 0.89 -1.26 5.55; H15 -0.95 0.88 2.92; H16 0.94 1.99 1.19; H17 -0.85 -1.59 1.67; Al(s) -1.72 1.04 -0.09; Al(s) 1.75 -1.36 -0.09; Ni(s) 0.89 1.02 -0.02; Ni(s) -0.77 -1.34 0.10"}}, "run_times": ["a search for a fragment's poses with the learned potential PET-MAD (81 atoms): 918 s on 16 vCPUs (AMD EPYC).", "a search for a step's saddles with the learned potential PET-MAD (81 atoms): 377 s on 16 vCPUs (AMD EPYC).", "rev-vdW-DF2 search for a saddle and its ends in our DFT code, with the learned potential PET-MAD choosing the steps (81 atoms): 647 s on 16 vCPUs (AMD EPYC).", "rev-vdW-DF2 relaxation of a slab in our DFT code (64 atoms): 23 s on 16 vCPUs (AMD EPYC).", "rev-vdW-DF2 single point on a slab in our DFT code, with a search for lower electronic states, 3 runs (64 to 81 atoms): 12 to 273 s each on 16 vCPUs (AMD EPYC).", "r²SCAN+rVV10 single point on a slab in our DFT code, with a search for lower electronic states, 2 runs (64 to 81 atoms): 68 to 176 s each on 16 vCPUs (AMD EPYC).", "optB88-vdW single point on a slab in our DFT code, with a search for lower electronic states, 2 runs (64 to 81 atoms): 25 to 62 s each on 16 vCPUs (AMD EPYC).", "RPBE single point on a slab in our DFT code, with a search for lower electronic states, 2 runs (64 to 81 atoms): 17 to 39 s each on 16 vCPUs (AMD EPYC).", "searches for saddles and their ends with a learned potential, and not DFT (81 atoms): 18 s on one shared H100.", "rev-vdW-DF2 force constants of an adsorbate by finite differences in our DFT code, 3 runs (81 atoms): 412 to 600 s each on 16 vCPUs (AMD EPYC)."]}